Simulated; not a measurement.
{"formula": "SnTe", "space_group": "Fm-3m", "property": "the cohesive energy", "method": {"name": "diffusion Monte Carlo on cohesion, starting from the crystal as relaxed in r²SCAN", "program": "QMCPACK 4.4.0; Quantum ESPRESSO 7.5", "as_run": ["QMCPACK calculated the energy by diffusion Monte Carlo, with the nodes of LDA's orbitals, for the structure that r²SCAN relaxed, and moved no atom."], "by_quantity": ["cohesive energy: diffusion Monte Carlo"], "in_general": "Fixed-node diffusion Monte Carlo on LDA's orbitals with ccECP pseudopotentials, extrapolated from two supercells and two time steps, without vibrations or spin–orbit coupling. In our tests this set-up missed twelve simple crystals' measurements without zero-point energy (Goldzak et al., 2022) by 0.05 eV per atom on average and 0.12 at most. r²SCAN's average was 0.06. This set-up missed some compounds of Ti or later groups' metals by up to 0.8. Quantum ESPRESSO gives the crystal's orbitals and size corrections, and QMCPACK its energy. The free atoms are QMCPACK's on PySCF's orbitals, or PySCF's alone for H, Li, Be, Na and Mg. Our own scripts extrapolate the energies.", "caveats": ["In our tests, compounds of Ga, Ge, In, Sn, Pb and Bi, whose pseudopotentials have the outer d shell in the core, were bound from 0.5 eV too strongly to 1.2 too weakly for each such atom, so the cohesive energy of SnTe may be off by up to 0.60 eV per atom, beyond its error.", "Spin–orbit coupling, which is left out, lowers the free atoms by about 0.28 eV per atom, by measured or calculated levels, so the cohesive energy of SnTe is too high by up to about that much, here and in a functional alike.", "The error is that of the walks' statistics and of the extrapolation from two supercells to an endless crystal, with an allowance for the fixed nodes and the pseudopotentials. That allowance, 0.06 eV per atom, mostly cancels between two forms of one formula. But a run scatters by about 0.02, or about its statistical error where that is larger, and such scatter doesn't cancel."]}, "notes": ["QMCPACK calculated the energy by diffusion Monte Carlo, with the nodes of LDA's orbitals, for the structure that r²SCAN relaxed, and moved no atom.", "The error is that of the walks' statistics and of the extrapolation from two supercells to an endless crystal, with an allowance for the fixed nodes and the pseudopotentials. That allowance, 0.06 eV per atom, mostly cancels between two forms of one formula. But a run scatters by about 0.02, or about its statistical error where that is larger, and such scatter doesn't cancel. The statistical error is a chosen aim, which longer walks would lower."], "caution": "Some of these results are doubtful; see the notes after them.", "values": {"cohesive_energy_by_diffusion_Monte_Carlo_in_eV_per_atom": 3.12, "correction_by_diffusion_Monte_Carlo_to_the_cohesive_energy_in_eV_per_atom": null}, "structure": {"cell": {"a": 6.37}, "sites": [["Sn", "4a", 0, 0, 0], ["Te", "4b", 0.5, 0.5, 0.5]], "relaxed_in": "r²SCAN", "starting_structure": "a measured one from the Crystallography Open Database"}, "notes_on_the_results": {"notes": ["Cohesive energy by diffusion Monte Carlo: 3.12 ± 0.07 eV per atom, from free atoms with the same pseudopotentials, without zero-point motion.", "r²SCAN itself gives 3.03 eV per atom. The difference, 0.09, doesn't count as a correction, since this set-up may have a larger error for such a compound.", "The walks were in supercells of 12 and 54 atoms at a time step of 0.025 Ha⁻¹, and in the smaller at 0.05 too. Their cohesive energies were first corrected in LDA, by −0.073 and +0.100 eV per atom for their k-points, and by −0.422 and −0.094 for their size, after Kwee, Zhang and Krakauer (2008). The extrapolation to an endless crystal then changes the larger's by −0.019, and that to no time step by −0.006. The walks' statistics alone give an error of 0.020. In our tests, compounds of Ga, Ge, In, Sn, Pb and Bi, whose pseudopotentials have the outer d shell in the core, were bound from 0.5 eV too strongly to 1.2 too weakly for each such atom, so the cohesive energy of SnTe may be off by up to 0.60 eV per atom, beyond its error. Spin–orbit coupling, which is left out, lowers the free atoms by about 0.28 eV per atom, by measured or calculated levels, so the cohesive energy of SnTe is too high by up to about that much, here and in a functional alike."], "on_the_method": {"uncertainty_of_the_calculation": {"cohesive energy": "0.07 eV per atom"}}}, "run_times": {"this_calculation": ["Quantum ESPRESSO, LDA ground states without and with the KZK finite-size correction (2 atoms, 6×6×6 k-mesh, 100 Ry cutoff): 9 s on 16 vCPUs (AMD EPYC)."]}}